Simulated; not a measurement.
{"title": "A matched pair for the selective deposition of SiO₂: SiH₃(NiPr₂), with aniline as the inhibitor, on Cu(111) and on SiOCH", "precursor": "SiH₃(NiPr₂) [(diisopropylamino)silane]", "inhibitor": "aniline", "co-reactant": "H₂O [water]", "series": ["Selective deposition: each precursor, after aniline, on two surfaces. The first is bare Cu(111), and the second is methylated amorphous SiO₂ (a model of SiOCH), with 2.8 Si–CH₃ and 1.4 OH per nm²"], "method": "Plane-wave PAW DFT, on periodic slabs. Learned potentials quenched any glass and proposed the poses and paths, and r²SCAN+rVV10 refined the lowest, so it gives the structures, bond lengths and charges. The other functionals' energies are single points on those structures, with hybrids only where the slab has a gap. A lower pose or path may exist, and only a few sorts of first reaction were searched. On a layer those were up to three sorts at what is left of the surface, and one attack on the inhibitor.", "known_errors": "Such calculations failed our test of whether they predict a measured selectivity. A kinetic rule, which we fixed beforehand, turned their energies into a call of growth on one surface, on the other, or with no selectivity. It was right for 22 of 50 published cases (44%), where always saying “no selectivity” is right for 25. Of the 25 selective cases it got 6 and had 3 backwards, and it called 9 of the other 25 selective. Where all the functionals agreed it was right for 19 of 38. On 24 further cases it got 11, as does that same guess. This tests the slabs, the energies and that rule together, and says nothing of any one energy's accuracy. The simpler comparisons of rates that are given here weren't tested themselves, and neither they nor the methods' agreement should be read as a forecast of whether or where a film grows. Each surface is one small, ideal patch, which is taken to stay as it is. A rate is that of the most reactive site that was found, however scarce, so a face with few such sites can seem as reactive as one with many. Steps, grain boundaries, dirt, later reactions, the precursor's decomposition in the gas and the growth of nuclei are left out, so a ratio of first steps' rates isn't a film's selectivity. This method's transition states missed our check against measurements: r²SCAN+rVV10 put 18 of 19, mostly of small molecules on silicon and metals, lower against the gas than experiments do, and was off by 0.38 eV on average (76% of their mean size, or 3.7 decades in a rate at 250 °C), and rev-vdW-DF2 by 0.30 eV (59%). A second check judged r²SCAN+rVV10's mean errors by pass marks that we fixed beforehand. Its measurements are mostly of small molecules, and its desorptions mostly of weakly bound ones, near 200 K. The 55 free-energy barriers to desorption from metals were 22% off, mostly too high, which passes, but is no better than guessing one value for all (rev-vdW-DF2 was 30% off, mostly too low, and misses). Without Au and Ag r²SCAN+rVV10's error is 32%, which would miss. The 31 on bare oxides and graphite were 18% off, which passes (rev-vdW-DF2 was 29% off, and misses). The 20 prefactors of desorption were 1.5 decades off, mostly too high, which only just passes, but is no better than guessing one value for all. The 16 free-energy barriers to a first reaction on metals were 26% off, mostly too low, which misses (rev-vdW-DF2 was 26% off, mostly too low, and misses). The 14 free-energy barriers to a layer's decomposition on metals were 51% off, mostly too high, which misses, and is no better than guessing one value for all (rev-vdW-DF2 was 50% off, and misses). The worst was four times too high, in a perfect layer that left its fragments no free site, and 3 more layers gave no value. The 10 chances that a precursor reacts at a collision were 4.2 decades off, too high in 8, which misses, and is no better than guessing one value for all (rev-vdW-DF2 was 4.0 decades off, too high in 8, and misses). About half of those references are our estimates from the dose that saturates a face, whereas the calculation is for its best site. The 12 chances that H₂ or CH₄ reacts at a collision with a metal were 1.6 decades off, too high in 12, which passes (rev-vdW-DF2 was 1.0 decades off, too high in 10, and passes). The 43 full layers' densities were 27% off, which misses. On metals the outcome was right for 42 of 43 molecules that react on heating, and 18 of 27 that leave whole, which misses. Another 5 of its slowest cases hadn't ended. No rate was checked for a precursor of Mo, Ru or Hf, on a native oxide, or for any precursor on a layer. The SiOCH slab may not be in its lowest form. ", "definitions": "Energies are electronic ones, in eV, with no zero-point term. A binding energy, a top and a reaction energy count from the surface and the molecule apart, and are negative where they lie lower. A reaction's top is its highest saddle, or what stands in for one, and its products may lie higher still. Its barrier is that top above the whole molecule's bound state, as it's given. No barrier was searched between that state and the gas or a path's start, so the desorption barrier is taken as the binding's size. A reaction's values are those of the site where its path was followed, and its product may lie lower at another. A table of the fastest reaction's rates takes each method's own fastest at each temperature. But on a layer each reaction's way in from the gas was followed too, and gives the top where it's the harder step. A layer's loss counts from the intact layer, with any co-reactant apart. It's that of one of the better-held molecules, so a weaker one may go sooner, and the last ones later. A method that has no value for it is given r²SCAN+rVV10's in the fates. Those and the uptakes are a freshly dosed layer's, before any co-reactant. A star marks what is bound to the surface, and ·H a molecule or ligand that has taken up a hydrogen.", "rates": {"about": "Rates are by transition-state theory, from each named method's energies on r²SCAN+rVV10's structures, with a value for each temperature. The spread is the range of the methods' logarithms. rev-vdW-DF2 and optB88-vdW are close kin, so their agreement shows little. Gases are ideal, with their translation, rigid rotation, symmetry number and spin. Calculated vibrations are r²SCAN+rVV10's harmonic ones, of the whole molecule and of the surface's light atoms that it engages. A small imaginary one counts as real, and any under 50 cm⁻¹ is raised to that. Vibrations from the clean face are r²SCAN+rVV10's harmonic ones for the same sort of state without the inhibitor, so they leave out any entropy that crowding takes. Estimated vibrations come from a rule of ours, which turns a gas's rigid motions into soft vibrations and is fitted to calculated ones, so their prefactors are only typical ones. On 919 calculated states, most of them outside that fit, it misses the free energy's thermal part by 12% on average (about 13-fold in a rate at 280 °C), and by far more with bulky ligands, so it's shifted to match a like calculated state where there is one. Every site is taken to cover 0.2 nm², to match the calculated one, to ignore its neighbours and to trap each molecule that strikes it while it's empty. Desorption follows from that by detailed balance. “At once” marks a constant over kT/h, about 10¹³ s⁻¹, where this theory fails and no spread is given. A reaction's rate is how fast an unreacted site is converted for good, if that were its only reaction. A product can fall back until its by-product leaves, or until a further step uses it up, which is assumed to take a second. Only the time that a site spends unreacted is counted, so a rate can exceed that step's. A reaction with no barrier, whose product lies below the bound molecule, is taken straight from the gas, with no wait as that molecule, so its rate is an upper limit. A layer's group that leaves as a molecule counts as lost only once it's in the gas. An H atom that splits off an arriving molecule on a metal is assumed not to return. The rate includes the wait for a molecule, so it can't exceed the collisions, and methods that all reach that limit may still differ on the barrier. Tunnelling, other conformers and a weakly bound molecule's free gliding are left out, so the spread isn't the whole error. These are single steps on an ideal face, and not rates of growth.", "celsius": [150, 250, 350], "pressures_Pa": {"precursor": 10, "inhibitor": 100, "co-reactant": 100}}, "surfaces": {"Cu(111)": {"is": "bare Cu(111)", "work_function_eV": {"r²SCAN+rVV10": 4.93}}, "SiOCH": {"is": "methylated amorphous SiO₂ (a model of SiOCH), with 2.8 Si–CH₃ and 1.4 OH per nm²", "note": "This is one patch of 1.5 nm² of one glass, whose sites differ from each other and from other patches'. It has strained small rings, and hollows about 5 Å deep. Its methyls are all on top, where a real low-k film also has them inside, and often pores.", "slab's_band_edges_from_the_vacuum_eV": {"r²SCAN+rVV10": {"highest_filled": -7.73, "lowest_empty": -1.43}, "HSE06-D3(BJ)": {"highest_filled": -8.57, "lowest_empty": -1.24}}}}, "precursor_on_the_clean_surfaces": {"Cu(111)": {"cell": "0.88 nm², 64 atoms before the gas, 4×4 k-points and 510 eV", "whole_molecule": {"held_by": "2 bonds between its Si and the face's Cu and 2 bonds between its H and the face's Cu", "shortest_distances_Å": {"its Si to the face's Cu": 2.34, "its H to the face's Cu": 1.61}, "its_most_stretched_bond": "Si–H, by 13%", "bader_charge_of_the_bound_molecule_e": -0.08, "binding_energy_eV": {"r²SCAN+rVV10": -1.24, "rev-vdW-DF2": -0.74, "optB88-vdW": -0.71, "spread": "0.53 eV (43%)"}, "vibrations": "calculated", "desorption": {"log10_prefactor_per_second_at_250_C": 18.7, "log10_rate_constant_per_second": {"r²SCAN+rVV10": [4.0, 6.8, 8.7], "rev-vdW-DF2": [10.0, 11.7, 12.8], "optB88-vdW": [10.2, 11.9, 13.0], "spread": [6.2, 5.1, 4.3]}}}, "fastest_reaction_by_r²SCAN+rVV10_at_250_C": {"equation": "SiH₃(NiPr₂) → SiH₂(NiPr₂)* + H*", "doubts": ["Some of these results are doubtful; see the notes after them."], "sort": "scission of its Si–H bond", "bader_charge_of_the_gas's_atoms_at_its_end_e": -0.22, "reaction_energy_eV": {"r²SCAN+rVV10": -1.7, "rev-vdW-DF2": -1.19, "optB88-vdW": -1.14, "spread": "0.56 eV (33%)"}, "vibrations": "calculated", "notes_on_the_results": {"doubts": ["No barrier was found on the path to its product. By r²SCAN+rVV10 at 250 °C its H could return within a second, so its rate holds only if that H is carried off.", "Its reaction energy is that of a lower form of the product, to which no way was calculated."]}}, "other_reactions": [{"equation": "SiH₃(NiPr₂) → C₆H₁₆NSi* + H*, by C–H scission", "r²SCAN+rVV10": {"reaction_energy_eV": -0.37}}]}, "SiOCH": {"cell": "1.45 nm², 109 atoms before the gas, 1×1 k-points and 540 eV", "whole_molecule": {"held_by": "1 hydrogen bond between its N and the face's H", "shortest_distances_Å": {"its N to the face's H": 1.81}, "bader_charge_of_the_bound_molecule_e": 0.07, "binding_energy_eV": {"r²SCAN+rVV10": -0.77, "rev-vdW-DF2": -0.69, "optB88-vdW": -0.95, "HSE06-D3(BJ)": -0.8, "ωB97M-V": -0.8, "spread": "0.26 eV (34%)"}, "vibrations": "calculated", "desorption": {"log10_prefactor_per_second_at_250_C": 18.7, "log10_rate_constant_per_second": {"r²SCAN+rVV10": [10.8, 12.4, "at once"], "rev-vdW-DF2": [11.7, "at once", "at once"], "optB88-vdW": [8.6, 10.5, 11.8], "HSE06-D3(BJ)": [10.4, 13.1], "ωB97M-V": [10.4, 13.1]}}}, "fastest_reaction_by_r²SCAN+rVV10_at_250_C": {"equation": "O–H* + SiH₃(NiPr₂) → O–SiH₃* + HNiPr₂", "sort": "exchange of its NiPr₂ with the face's O–H", "lengths_at_its_top_Å": {"O–H, parting": 1.53, "H–N, forming": 1.07, "Si–O, forming": 2.44}, "reaction_energy_with_the_by_product_in_the_gas_eV": {"r²SCAN+rVV10": -0.83, "rev-vdW-DF2": -0.78, "optB88-vdW": -0.85, "HSE06-D3(BJ)": -0.86, "ωB97M-V": -0.83, "spread": "0.08 eV (10%)"}, "desorption_barrier_of_the_by_product_eV": {"r²SCAN+rVV10": 0.4, "rev-vdW-DF2": 0.36, "optB88-vdW": 0.58, "HSE06-D3(BJ)": 0.46, "ωB97M-V": 0.47, "spread": "0.22 eV (55%)"}, "vibrations": "calculated", "log10_prefactor_per_second_at_250_C": 11.8}, "other_reactions": [{"equation": "O–H* + SiH₃(NiPr₂) → O–SiH₂(NiPr₂)* + H₂", "r²SCAN+rVV10": {"reaction_energy_with_the_by_product_in_the_gas_eV": -1.61}}]}}, "inhibitor_on_the_clean_surfaces": {"Cu(111)": {"cell": "0.88 nm², 64 atoms before the gas, 4×4 k-points and 510 eV", "whole_molecule": {"held_by": "1 bond between its N and the face's Cu", "shortest_distances_Å": {"its N to the face's Cu": 2.21}, "bader_charge_of_the_bound_molecule_e": 0.06, "binding_energy_eV": {"r²SCAN+rVV10": -1.18, "rev-vdW-DF2": -0.86, "optB88-vdW": -0.96, "spread": "0.32 eV (27%)"}, "vibrations": "calculated", "desorption": {"log10_prefactor_per_second_at_250_C": 17.2, "log10_rate_constant_per_second": {"r²SCAN+rVV10": [4.3, 6.8, 8.4], "rev-vdW-DF2": [8.1, 9.8, 11.0], "optB88-vdW": [6.9, 8.9, 10.2], "spread": [3.8, 3.0, 2.6]}}}, "fastest_reaction_by_r²SCAN+rVV10_at_250_C": {"equation": "aniline → NHPh* + H*, by N–H scission", "doubts": ["Some of these results are doubtful; see the notes after them."], "sort": "scission of its N–H bond", "lengths_at_its_top_Å": {"N–H, parting": 1.62}, "bader_charge_of_the_gas's_atoms_at_its_end_e": -0.78, "vibrations": "calculated", "log10_prefactor_per_second_at_250_C": 12.5, "notes_on_the_results": {"doubts": ["By r²SCAN+rVV10 at 250 °C its H could return within a second, so its rate holds only if that H is carried off.", "Its reaction energy is that of a lower form of the product, to which no way was calculated."]}}, "other_reactions": [{"equation": "aniline → C₆H₆N* + H*, by C–H scission"}]}, "SiOCH": {"cell": "1.45 nm², 109 atoms before the gas, 1×1 k-points and 540 eV", "whole_molecule": {"held_by": "1 hydrogen bond between its N and the face's H and 1 hydrogen bond between its H and the face's O", "shortest_distances_Å": {"its N to the face's H": 1.87, "its H to the face's O": 2.24}, "bader_charge_of_the_bound_molecule_e": 0.06, "binding_energy_eV": {"r²SCAN+rVV10": -0.93, "rev-vdW-DF2": -0.91, "optB88-vdW": -1.13, "HSE06-D3(BJ)": -1.05, "ωB97M-V": -0.98, "spread": "0.22 eV (24%)"}, "vibrations": "calculated", "desorption": {"log10_prefactor_per_second_at_250_C": 17.6, "log10_rate_constant_per_second": {"r²SCAN+rVV10": [7.8, 9.7, 10.9], "rev-vdW-DF2": [8.1, 9.9, 11.1], "optB88-vdW": [5.4, 7.8, 9.3], "HSE06-D3(BJ)": [6.3, 8.5, 9.9], "ωB97M-V": [7.2, 9.2, 10.5], "spread": [2.7, 2.1, 1.8]}}}, "fastest_reaction_by_r²SCAN+rVV10_at_250_C": {"equation": "aniline → NHPh* + H*, by N–H scission, opening one of the face's Si–O bonds", "doubts": ["Some of these results are doubtful; see the notes after them."], "sort": "scission of its N–H bond", "lengths_at_its_top_Å": {"N–H, parting": 1.48, "O–Si, parting": 1.95, "H–O, forming": 1.08, "N–Si, forming": 1.84}, "bader_charge_of_the_gas's_atoms_at_its_end_e": -0.11, "vibrations": "calculated", "log10_prefactor_per_second_at_250_C": 12.2, "notes_on_the_results": {"doubts": ["By r²SCAN+rVV10 at 250 °C its product mostly falls back, so its rate rests on the assumed further step, and would be higher if that is quicker."]}}, "other_reactions": [{"equation": "OH* + aniline → NHPh* + H₂O", "r²SCAN+rVV10": {"reaction_energy_with_the_by_product_in_the_gas_eV": 0.24}}]}}, "inhibitor_layers": {"Cu(111)": {"form": "a layer of C₆H₆N from aniline, held by N–Cu bonds (aniline → C₆H₆N* + ½ H₂)", "height_Å": 6.4, "bonds_to_the_face": {"N–Cu": {"for_each_molecule": 2.0, "mean_Å": 2.04}}, "share_of_the_face_hidden_from_above": 1.0, "widest_opening_from_above_Å": 0.1, "widest_opening_with_one_missing_Å": 1.8, "energy_of_adding_the_first_eV": {"r²SCAN+rVV10": -0.46, "rev-vdW-DF2": -0.1, "optB88-vdW": -0.18, "spread": "0.36 eV (78%)"}, "loss_by_H₂O": {"equation": "C₆H₆N* + H₂O → aniline + OH*", "doubts": ["Some of these results are doubtful; see the notes after them."], "reaction_energy_with_the_by_product_in_the_gas_eV": {"r²SCAN+rVV10": 0.24, "rev-vdW-DF2": 0.18, "optB88-vdW": 0.34, "spread": "0.16 eV (67%)"}, "the_same_with_the_product_settled_to_a_lower_form_which_the_rates_do_not_use_eV": {"r²SCAN+rVV10": 0.1, "rev-vdW-DF2": 0.03, "optB88-vdW": 0.17, "spread": "0.14 eV (140%)"}, "vibrations": "calculated", "log10_rate_per_molecule_per_second": {"r²SCAN+rVV10": [0.7, 0.9, 1.0], "rev-vdW-DF2": [-0.9, -0.4, 0.0], "optB88-vdW": [-0.5, 0.0, 0.3], "spread": [1.6, 1.3, 1.0]}, "notes_on_the_results": {"doubts": ["The layer is crowded, in that its weakest molecule gains 0.6 eV less than a lone one in r²SCAN+rVV10. Any one molecule's loss can relieve that, so a fast loss may only thin the layer."]}}, "notes_on_the_results": {"doubts": ["At 200 °C, with the inhibitor at 100 Pa and what it gives off at 0.1 Pa, this layer's free energy is about 1.2 eV a cell above that of the clean face, by r²SCAN+rVV10 and a lone molecule's thermal terms. So it would fill only with more of the inhibitor, or less of that gas."]}}, "SiOCH": {"form": "a layer of C₆H₆N and H from aniline, held by N–Si bonds, in which each molecule has opened one of the face's own bonds (aniline → C₆H₆N* + H*)", "doubts": ["Some of these results are doubtful; see the notes after them."], "height_Å": 5.3, "bonds_to_the_face": {"N–Si": {"for_each_molecule": 1.0, "mean_Å": 1.73}}, "hydrogen_bonds": {"the face's O–H to its N": {"for_each_molecule": 0.2, "mean_Å": 1.81}}, "share_of_the_face_hidden_from_above": 0.88, "widest_opening_from_above_Å": 2.2, "widest_opening_with_one_missing_Å": 3.1, "face's_protons_left_in_the_cell": {"O–H": 8}, "energy_of_adding_the_first_eV": {"r²SCAN+rVV10": -0.95, "rev-vdW-DF2": -0.88, "optB88-vdW": -1.04, "HSE06-D3(BJ)": -1.04, "ωB97M-V": -0.98, "spread": "0.16 eV (17%)"}, "notes_on_the_results": {"doubts": ["By r²SCAN+rVV10 this form wouldn't be taken up in 100 s at 100 Pa and then stay for a second, between 100 and 300 °C, so the layer may not form.", "Its first molecule's energy is -0.95 eV in r²SCAN+rVV10, where the separate calculation of its reactions on the clean face gave -0.54, at another site or in another pose or cell.", "The layer with a hole lies 0.5 eV above the best packing of as many molecules, and one of its face's atoms is 3.3 Å from its place on the clean face. So the hole may be more reactive than a site that was never filled."]}}}, "precursor_on_a_full_layer": {"Cu(111)": {"note": "These take the layer as given, though r²SCAN+rVV10 doesn't show it to stay at 350 °C.", "not_searched": ["The products of scission of its Si–H bond didn't keep their bonds as DFT relaxed them."], "whole_molecule": {"held_by": "no bond or hydrogen bond, going by distances", "shortest_distances_Å": {"its H to an inhibitor's H": 2.24}, "height_of_its_Si_above_the_undisturbed_layer's_highest_heavy_atom_Å": 6.0, "bader_charge_of_the_bound_molecule_e": 0.0, "binding_energy_eV": {"r²SCAN+rVV10": -0.42, "rev-vdW-DF2": -0.4, "optB88-vdW": -0.59, "spread": "0.19 eV (45%)"}, "vibrations": "estimated", "desorption": {"log10_rate_constant_per_second": {"r²SCAN+rVV10": ["at once", "at once", "at once"], "rev-vdW-DF2": ["at once", "at once", "at once"], "optB88-vdW": ["at once", "at once"]}}}}, "SiOCH": "It wasn't calculated, since this layer isn't shown to stay at any of these temperatures, by any of the methods."}, "precursor_on_a_layer_with_one_molecule_missing": {"Cu(111)": {"note": "These take the layer as given, though r²SCAN+rVV10 doesn't show it to stay at 350 °C.", "whole_molecule": {"held_by": "no bond or hydrogen bond, going by distances", "shortest_distances_Å": {"its H to an inhibitor's H": 2.11}, "height_of_its_Si_above_the_undisturbed_layer's_highest_heavy_atom_Å": 5.6, "bader_charge_of_the_bound_molecule_e": -0.01, "binding_energy_eV": {"r²SCAN+rVV10": -0.39, "rev-vdW-DF2": -0.37, "optB88-vdW": -0.57, "spread": "0.20 eV (51%)"}, "vibrations": "estimated", "desorption": {"log10_rate_constant_per_second": {"r²SCAN+rVV10": ["at once", "at once", "at once"], "rev-vdW-DF2": ["at once", "at once", "at once"], "optB88-vdW": [12.2, "at once", "at once"]}}}, "fastest_reaction_by_r²SCAN+rVV10_at_250_C": {"equation": "[C₆H₅N]H* + SiH₃(NiPr₂) → [C₆H₅N]SiH₃* + HNiPr₂, where the inhibitor's group is in square brackets", "doubts": ["Its way in between the inhibitors wasn't followed all the way from the gas, and may have a higher point.", "Some of these results are doubtful; see the notes after them."], "sort": "an attack at the inhibitor's own N–H", "lengths_at_its_top_Å": {"N–H, parting": 1.34, "H–N, forming": 1.36}, "reaction_energy_with_the_by_product_in_the_gas_eV": {"r²SCAN+rVV10": 1.2, "rev-vdW-DF2": 1.4, "optB88-vdW": 1.57, "spread": "0.37 eV (31%)"}, "desorption_barrier_of_the_by_product_eV": {"r²SCAN+rVV10": 0.49, "rev-vdW-DF2": 0.39, "optB88-vdW": 0.63, "spread": "0.24 eV (49%)"}, "vibrations": "estimated", "log10_prefactor_per_second_at_250_C": 12.4, "notes_on_the_results": {"doubts": ["Its saddle wasn't followed down to the reactants and the products.", "Other bonds changed too, or an inhibitor was pushed up, and the energies include that."]}}, "other_reactions": [{"equation": "SiH₃(NiPr₂) → C₆H₁₆NSi* + H*, by C–H scission", "r²SCAN+rVV10": {"reaction_energy_eV": 1.86}}]}, "SiOCH": "It wasn't calculated, since this layer isn't shown to stay at any of these temperatures, by any of the methods."}, "comparison": {"about": "These are calculated steps on ideal slabs, and no forecast of whether or where a film grows, even where the methods agree. A rule that we built on such steps called 22 of 50 published cases of selective deposition rightly (44%), where always saying “no selectivity” gets 25. What follows comes from the same states as the rates above. The precursor's uptake is how often an empty site gains it for at least a second. Where the bound molecule stays that long, every collision is assumed to count, less any that a calculated saddle before that state turns back. Otherwise it's the collisions times the chance of its likeliest reaction that leaves its central atom there. It has a range where a product can fall back or carry that atom off, or where the whole molecule, if it ignored its neighbours, would fill most sites but leaves within a second, as the further step that uses that state up takes a second or no time. Where r²SCAN+rVV10 has a by-product leave within that second, its calculated exit is the further step, and gives no range. By our own criterion the inhibitor stays where a lone molecule takes the layer's form within 100 s at 100 Pa, and then can't return to the gas within a second. A form that loses an H to a metal, or an acidic one to a bare metallic nitride's N or a metal's adsorbed O (whose hop to the metal is assumed), stays instead unless it's over 0.2 eV uphill in free energy, with that H adsorbed or gone as H₂ at 0.1 Pa, and always where we lack the H's energy. The layer is then taken to be complete, unless heat removes one of its molecules, or takes one over the top of a scission on a metal (other than a β hydrogen's), within a second, which may only thin it, and the precursor then has no rate. Nor has it where a form that wouldn't last crosses such a top, or loses one of two fragments other than H, sooner than it returns to the gas. Otherwise, where no form stays the surface is taken to be clean, though a few molecules may still break there, and where only another form does, whose layer wasn't calculated, the precursor has no rate. A layer is full by our own cut-off on what a further molecule gains, and a missing molecule's site is as it was before the inhibitor came. Further bonds, cross-links and reactions of a molecule's leftover ligands are left out, and only a few sorts of loss were searched. A form that has given off a by-product is assumed not to return, though on a hydroxylated oxide it might, by taking a neighbouring OH's proton.", "the_inhibitor's_fate": {"Cu(111)": {"note": "These leave out its decomposition, which has no calculated rate.", "r²SCAN+rVV10": ["stays but may not fill its layer", "stays only if its by-product can't return", "doesn't stay"], "rev-vdW-DF2": ["doesn't stay", "doesn't stay", "doesn't stay"], "optB88-vdW": ["doesn't stay", "doesn't stay", "doesn't stay"]}, "SiOCH": {"r²SCAN+rVV10": ["doesn't stay by the paths that were found", "doesn't stay by the paths that were found", "doesn't stay"], "rev-vdW-DF2": ["doesn't stay by the paths that were found", "doesn't stay by the paths that were found", "doesn't stay"], "optB88-vdW": ["doesn't stay by the paths that were found", "doesn't stay by the paths that were found", "doesn't stay"], "HSE06-D3(BJ)": ["doesn't stay by the paths that were found", "doesn't stay by the paths that were found", "doesn't stay"], "ωB97M-V": ["doesn't stay by the paths that were found", "doesn't stay by the paths that were found", "doesn't stay"]}}, "log10_of_the_precursor's_uptake_on_Cu(111)_over_that_on_SiOCH": {"without the inhibitor": {"r²SCAN+rVV10": [3.5, 4.1, 4.6], "rev-vdW-DF2": [3.7, 4.3, 4.7], "optB88-vdW": [0.7, 1.8, 2.6], "spread": [3.0, 2.5, 2.1]}}, "at_250_C": {"the inhibitor": "By r²SCAN+rVV10, on Cu(111) the inhibitor stays only if its by-product can't return, and on SiOCH it doesn't stay by the paths that were found. On Cu(111) the layer's form lasts only if the H that it loses is carried off. On Cu(111) H₂O removes a better-held molecule of the layer in about 10^-1 s (C₆H₆N* + H₂O → aniline + OH*, +0.2 eV), which may only thin it, as it's crowded. What that leaves can differ from the calculated gap. On Cu(111) the full layer's free energy is about 1.7 eV a cell above that of the clean face, with its by-product at 0.1 Pa, so it may not fill. On Cu(111) no rate is given for the layer's loss by heat. By rev-vdW-DF2 and optB88-vdW, on Cu(111) it doesn't stay.", "without the inhibitor": "By r²SCAN+rVV10, on Cu(111) the precursor is taken up by reacting (SiH₃(NiPr₂) → SiH₂(NiPr₂)* + H*), at about 10^4 s⁻¹. On Cu(111) DFT didn't search for a barrier on the way to that path's start, so the rate may be too high. On Cu(111) that holds only if the H that it loses doesn't return. On SiOCH the precursor is taken up by reacting (O–H* + SiH₃(NiPr₂) → O–SiH₃* + HNiPr₂), at about 10^0 s⁻¹. Its calculated uptake is at least tenfold faster on Cu(111) by all 3 methods. It's over 1 s⁻¹ on both by all 3 methods."}}, "run_times": {"about": "Measured hours of all the calculations that this pair draws on, most of which other records share. A card is a GPU.", "programs": ["dft", "dft", "PET-MAD-S 1.6.0", "simple-dftd3 1.7"], "r²SCAN+rVV10": {"core_hours": 1080.39}, "rev-vdW-DF2": {"core_hours": 213.39}, "optB88-vdW": {"core_hours": 233.35}, "HSE06-D3(BJ)": {"core_hours": 8.82, "card_hours": 0.07}, "ωB97M-V": {"core_hours": 33.78, "card_hours": 0.15}, "searches, and other runs": {"core_hours": 618.55, "card_hours": 0.24}}}